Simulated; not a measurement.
{"formula": "BeGeN2", "space_group": "Pna2_1", "property": "point defect", "of": {"defect": "Li on Be's site"}, "method": {"name": "DD-RSH-CAM supercell at one k-point, with the atoms held where r²SCAN left them after a search in PBEsol, and corrected for its size", "program": "VASP 6.6.1, with our DFT code for the band gap and the permittivities, and pydefect 0.10.1 for the correction", "known_error": "Four deep acceptors' levels were 0.4 to 1.2 eV deeper than measured."}, "notes": ["Charges from +1 to −1 were calculated, in a supercell of 128 atoms whose images lie 11.3 Å apart. There, at one mean-value k-point, away from Γ, VASP relaxed seven defect structures with PBEsol, and then, with r²SCAN, the best at each charge that the defect held. A relaxation stops, often at its first step in the second functional, once it is predicted to gain under 4 meV more in the first or 8 meV in the second, and that gain is counted. One that runs out of steps may have up to 50 meV left. The size correction (after Kumagai and Oba) uses a static permittivity of 8.6 to 9.8 by axis.", "Only the nearest neighbours are listed, so longer bonds may be left out.", "The remaining notes are on the crystal's structure and ground state.", "The gap in r²SCAN is typically 20 to 30% too narrow, by our tests."], "values": {"host_band_gap_eV": 5.67, "stable_charges": [0, -1], "further_charges_may_be_stable": true, "transition_levels": [{"charges": "0/-1", "above_valence_band_eV": 0.94, "below_conduction_band_eV": 4.74}]}, "structure": {"cell": {"a": 5.144, "b": 5.906, "c": 4.838}, "sites": [["Be", "4a", 0.0803, 0.1251, 0], ["Ge", "4a", 0.09, 0.6246, -0.0002], ["N", "4a", 0.0739, 0.1171, 0.366], ["N", "4a", 0.0892, 0.6326, 0.3856]], "relaxed_in": "r²SCAN", "starting_structure": "a calculated one from the Materials Project"}, "ground_state": {"method": "r²SCAN", "program": "our DFT code", "energy_above_hull_meV_per_atom": 0, "magnetic_order": "none"}, "notes_on_the_results": {"notes": ["VASP then ran DD-RSH-CAM on three of the defect's structures and on the perfect cell, with the atoms held. Those are the states that were stable in r²SCAN or might become so, and the hybrid hasn't tested any other charge. The valence-band top is the perfect cell's highest level, moved by r²SCAN's step from its k-point to the true top, and the gap of 5.7 eV is DD-RSH-CAM's by our DFT code. DD-RSH-CAM's share of exact exchange falls from 100% at short range to 20% at long range, which is the inverse of the crystal's electronic permittivity, and is half way between at 0.3 Å.", "As the Fermi level rises through the gap, the defect's charge goes from 0 to −1. (0/−1) lies 0.94 eV above the valence-band top and 4.74 eV below the conduction-band bottom. No positive state was found to be stable in the gap (but no starting structure put a second hole into the first one's distortion).", "Counting from the valence-band top, the study from r²SCAN's energies, in HSE06's gap of 5.0 eV, has (0/−1) at 0.74 eV. That puts (0/−1) 4.29 eV below HSE06's conduction-band bottom. That study's energy at a charge of 0 isn't plain r²SCAN's, whose self-interaction tends to spread a carrier. The trapped hole's energy is taken from its orbital, as calculated in the same structure without that carrier.", "At a charge of −1, it has 4 N at 1.92 Å, where Be had 4 N at 1.76 to 1.79 Å. At a charge of 0, with one unpaired electron and 64% of the atoms' spin on one N, it has 4 N at 1.86 to 2.12 Å, where Be had 4 N at 1.76 to 1.79 Å.", "With self-interaction taken out, the study in r²SCAN traps a hole 0.74 eV from the valence-band top, at a charge of 0. Methods can differ by half an eV or more on such a carrier, even on one structure."]}, "run_times": {"this_property": ["Our DFT code, r²SCAN DFPT permittivity and Born charges with their ground state (16 atoms, 72 k-points, further k-points of its own for the field's response): 12 s on 16 vCPUs (AMD EPYC).", "Our DFT code, RPA@r²SCAN dielectric matrix at one q-point with its ground state (16 atoms, 4 k-points, 1,319 empty bands, 150 eV screening cutoff): 30 s on 16 vCPUs (AMD EPYC).", "Our DFT code, DD-RSH-CAM single point (16 atoms, 36 k-points): 27 s on 16 vCPUs (AMD EPYC).", "Our DFT code, r²SCAN single point (16 atoms, 72 k-points): 6 s on 4 vCPUs (AMD EPYC).", "Our DFT code, HSE06 single point (16 atoms, 36 k-points): 20 s on 16 vCPUs (AMD EPYC).", "Our DFT code, r²SCAN single point with band energies (16 atoms, 128 k-points, bands at 4 k-points): 9 s on 4 vCPUs (AMD EPYC).", "Our DFT code, r²SCAN DFPT Γ-point phonons, permittivity and Born charges with their ground state (16 atoms, 72 k-points, further k-points of its own for the field's response): 29 s on 16 vCPUs (AMD EPYC).", "pydefect, finite-size charge corrections, 11 runs: 2 to 5 s each on 4 vCPUs (AMD EPYC), summing to 34 s.", "Its runs, timed or not, include those on the perfect crystal, and the semilocal search for the defect's structures."]}}